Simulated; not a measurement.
{"formula": "MnRhCuZn", "space_group": "I-4m2", "property": "relaxed structure and formation energy", "method": {"name": "r²SCAN", "program": "dft", "known_error": "On magnetic metals in our tests, it missed measured formation enthalpies by 0.08 eV per atom and volumes by 2% on average. Its competing phases and elements may have used any of our builds. Put on one zero, their energies agreed within 0.13 meV per atom in nine of ten, but about one magnetic run in fifty ended in another state."}, "notes": ["A learned potential took the relaxation's first steps, and DFT finished it. No distortion of lower symmetry was looked for, except any that an order of spins or orbitals brings, so the crystal may be unstable against one.", "The hull is built from a list of measured and predicted phases of these elements, in the same method. Most of those were relaxed by a learned potential and then loosely by DFT, which in a few left the potential's cell as it was.", "In our tests the cohesive energies of 22 transition metals missed by 0.4 eV per atom on average, and a compound carries its elements' errors in proportion.", "The states at the Fermi level are averaged over about 0.1 eV.", "Our list of phases has no other structure of this formula, so none was compared.", "r²SCAN can give a metal moments that are too large, or that the real one lacks, and can choose the wrong order."], "caution": "Some of these results are doubtful; see the notes after them.", "structure": {"cell": {"a": 3.873, "c": 7.012}, "sites": [["Mn", "2a", 0, 0, 0], ["Rh", "2c", 0, 0.5, 0.25], ["Cu", "2d", 0, 0.5, 0.75], ["Zn", "2b", 0, 0, 0.5]], "relaxed_in": "r²SCAN", "before_relaxation": {"source": "a calculated one from the Open Quantum Materials Database", "space_group": "F-43m", "cell": {"a": 5.998}, "sites": [["Mn", "4a", 0, 0, 0], ["Rh", "4c", 0.25, 0.25, 0.25], ["Cu", "4d", 0.75, 0.75, 0.75], ["Zn", "4b", 0.5, 0.5, 0.5]]}}, "values": {"formation_energy_eV_per_atom": -0.334, "energy_above_hull_meV_per_atom": 12, "cohesive_energy_eV_per_atom": 3.84, "band_gap_eV": 0.0, "states_at_fermi_level_per_eV_per_atom": 0.18, "unenhanced_sommerfeld_coefficient_mJ_per_K2_per_mol_of_atoms": 0.43, "density_g_per_cm3": 9.05, "volume_Å3_per_atom": 13.15, "magnetic_order": "antiferromagnetic", "kind_of_order_is_decided_in_this_method": true, "net_moment_μB_per_formula_unit": 0.0, "dimensions_of_bonding": 3, "is_polar": false, "nearest_neighbours_Å": {"Mn–Cu": 2.61, "Mn–Rh": 2.61, "Rh–Zn": 2.61}, "neighbours": {"Mn": "4 Rh at 2.61 Å, 4 Cu at 2.61 Å and 4 Zn at 2.74 Å [cuboctahedron]", "Rh": "4 Mn at 2.61 Å, 4 Zn at 2.61 Å and 4 Cu at 2.74 Å [cuboctahedron]", "Cu": "4 Mn at 2.61 Å, 4 Zn at 2.61 Å and 4 Rh at 2.74 Å [cuboctahedron]", "Zn": "4 Rh at 2.61 Å, 4 Cu at 2.61 Å and 4 Mn at 2.74 Å [cuboctahedron]"}, "shortest_distances_of_other_pairs_Å": {"Mn–Mn": 3.87, "Rh–Rh": 3.87, "Cu–Cu": 3.87, "Zn–Zn": 3.87}, "lowest_mixture_of_other_formulas": [{"formula": "Mn2RhCu", "space_group": "I4/mmm", "share_of_atoms": 0.5, "formation_energy_eV_per_atom": -0.331, "structure_is_from": "our own calculations"}, {"formula": "RhCuZn2", "space_group": "P4/mmm", "share_of_atoms": 0.5, "formation_energy_eV_per_atom": -0.36, "structure_is_from": "OQMD"}], "energy_above_that_mixture_meV_per_atom": 12}, "notes_on_the_results": {"notes": ["The crystal's relaxation began in space group F-43m with 4 atoms in the primitive cell, and didn't keep that symmetry.", "The formation energy is relative to antiferromagnetic δ-Mn (lower in r²SCAN than its usual form), fcc Rh, fcc Cu and hcp Zn.", "Against the structure on which the magnetic orders were first compared, the lowest one's relaxation strains the crystal by up to 16.1%.", "Its electrons could fill whole bands, but these overlap the next by at least 1.56 eV."]}, "run_times": {"relaxation_and_ground_state": ["The learned potential PET-OMat, first guess at the structure, which DFT may not use (4 atoms): 7 s on 4 vCPUs (Intel Xeon).", "r²SCAN single point, 8 runs (spin-polarised): from 5 s (4 atoms, 6×6×6 k-mesh) to 41 s (8 atoms, 810 k-points) on 4 vCPUs, summing to 2.6 min.", "r²SCAN single point (16 atoms, 256 k-points, spin-polarised, light settings): 12 s on 16 vCPUs (AMD EPYC).", "r²SCAN relaxation (4 atoms, 9×9×9 k-mesh, spin-polarised, 5 steps): 13 s on 4 vCPUs (AMD EPYC).", "r²SCAN relaxation, 4 runs (spin-polarised): from 8 s (4 atoms, 16×16×16 k-mesh, 2 steps) to 19 s (8 atoms, 392 k-points, 9 steps) on 16 vCPUs, summing to 51 s.", "r²SCAN single point with band energies (8 atoms, 810 k-points, bands at 205 k-points, spin-polarised): 55 s on 16 vCPUs (Intel Xeon).", "Together these used 43 vCPU-minutes."]}}